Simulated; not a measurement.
{"material": "amorphous SiO₂/largely crystalline HfO₂ with an oxide layer of 75% Ti and 25% Mg", "family": "dipole layers between amorphous silica and largely crystalline hafnia", "design": {"dopant": "Mg", "codopant": "Ti", "share": 75}, "added_cations_1e14_per_cm2": {"Mg": 1.81, "Ti": 5.44}, "method": "Learned potentials made this structure. NEP89 quenched the two films, and PET-MAD relaxed them, and then, with every mass set to 25 u, melted the middle of the stack at 5000 K, held it at 3200 K for 4.5 ps, cooled it to 1400 K in 9 ps and then to 100 K, and relaxed it. r²SCAN at 500 eV (PAW, Γ point, dipole correction) then relaxed it for up to 12 steps, towards 0.12 eV/Å. Atoms tagged 0 stayed where the potentials put them, and those tagged 2 moved as one body. The undoped stacks' and crystalline oxides' values were calculated beforehand in the DFT code, with the same PAW files. A threshold shift is the vacuum step of a blank, which is the same stack with a layer of HfO₂, less this stack's.", "check_against_measurements": "This method missed its check: for six elements, differences between mean shifts were 0.32 V off, where 0.25 was allowed and predicting no change gives 0.44. That supports a large change's direction, and not its size. The other quantities are unchecked. Measured with Ti alone, in other stacks: about +0.25 V for 1 nm of its oxide (Maeng et al., Applied Physics Letters 96, 082905, 2010).", "limits": "There is no silicon channel, gate metal or fixed charge, and the layer was put at the interface by hand. The potentials have no explicit long-range electrostatics. PET-MAD's energies favour large dipoles more than r²SCAN's do, so it probably exaggerates differences between layers. The slab's free faces can set its gap. The melt's height is fixed by an assumed volume for each oxide, which the added thickness mostly repeats.", "note": "This is one small glass. Its step scatters from glass to glass by 0.6 to 1.2 V, depending on the layer, so only the mean of many is a prediction. A state's shares are as the DFT code divides it among the atoms, and another division would give other shares.", "zero_of_the_shifts": "The blank only adds HfO₂ to HfO₂, which should shift nothing, yet its vacuum step lies 0.26 ± 0.05 V from that of the stack with no layer, for an unknown cause. So the zero of these shifts is unsure by about that much, and those from the blank were mostly more negative than the measured ones. This layer's mean shift is negative from the blank and positive from the stack with no layer, so the calculation doesn't show which way it moves a threshold.", "threshold_shift_of_all_cells_V": {"mean": -0.209, "standard_error": 0.064, "cells": 125, "mean_from_the_stack_with_no_layer": 0.057}, "r2SCAN": {"vacuum_step_hafnia_less_silica_eV": -1.563, "slab_gap_eV": 2.758, "highest_filled_state_shares": {"O": 0.94, "Si": 0.04, "Hf": 0.01, "Ti": 0.0, "Mg": 0.01}, "lowest_empty_state_shares": {"O": 0.21, "Si": 0.0, "Hf": 0.03, "Ti": 0.76, "Mg": 0.0}, "threshold_shift_V": 0.194, "largest_force_left_eV_per_angstrom": 0.082, "dopants": {"Mg": {"effective_coordination_number": 4.62, "oxygen_bond_angstrom": 2.01, "share_of_its_oxygens_on_Si": 0.7, "share_of_its_oxygens_on_Hf": 0.4}, "Ti": {"effective_coordination_number": 4.18, "oxygen_bond_angstrom": 1.879, "share_of_its_oxygens_on_Si": 0.25, "share_of_its_oxygens_on_Hf": 0.79}}, "Si_O_Si_bridges": 41, "oxygens_on_one_Si": 14, "O_O_bonds": 0}, "structure_from_the_learned_potentials": {"cell_angstrom": [10.5, 10.5, 29.0], "elements": "O O Si O O O O Si Si O O Si O O O Si O O Si Si Si O O Si O O O Si O O Si Si O O O O O Si Si O O O Si Si O O Si O O Si O O O O O O O O O Si O Si Si O O O O Si Si O O Si Hf O O O Hf Hf O O O Hf O Hf O Hf Hf O O Hf Hf O O O O Hf O O O O Hf Hf O Hf Hf O O O O O O O O O Hf Hf Hf Hf O O O O O Hf O O Hf O O O O Hf O O O Hf Hf O O O Hf O O O O Ti O Ti O O O O O O Mg O Ti Ti Ti O O O O O Mg Ti", "tags": "1000101110101100011011011111001100111011010100010001010111100101000010001122121211112122222221222112121221121122111212221221111111121222112212211111111111111111111111", "positions_angstrom": [[9.866, 2.381, 11.325], [0.514, 7.755, 8.206], [7.578, 5.099, 6.244], [5.448, 2.96, 7.598], [7.641, 2.261, 9.997], [6.96, 9.418, 6.027], [8.808, 7.831, 11.577], [8.282, 2.74, 11.45], [2.821, 0.441, 9.731], [1.35, 4.02, 5.66], [2.311, 9.38, 12.904], [0.034, 3.964, 6.644], [1.464, 1.07, 10.364], [2.888, 2.781, 12.125], [3.249, 5.728, 5.89], [6.077, 6.374, 8.498], [7.47, 6.648, 5.67], [10.044, 6.064, 10.08], [0.355, 1.12, 11.54], [3.808, 7.034, 6.654], [3.996, 3.841, 11.565], [7.889, 4.08, 12.221], [5.039, 7.69, 5.825], [8.696, 9.415, 11.811], [0.879, 7.675, 11.634], [7.501, 1.726, 12.471], [5.236, 3.584, 12.514], [4.441, 3.123, 16.529], [6.71, 7.757, 7.931], [0.316, 5.029, 7.836], [7.869, 0.75, 9.434], [3.723, 9.265, 12.062], [4.504, 6.445, 8.028], [2.979, 3.756, 7.731], [3.202, 9.312, 15.607], [3.784, 10.438, 10.937], [10.191, 5.79, 12.854], [4.164, 3.02, 8.555], [10.036, 6.712, 11.593], [10.085, 10.201, 11.6], [4.05, 3.232, 5.407], [2.248, 6.292, 9.458], [5.555, 2.891, 5.992], [1.336, 8.083, 13.108], [9.461, 0.794, 8.838], [3.743, 1.508, 8.964], [9.966, 0.881, 7.309], [7.684, 10.142, 10.664], [0.534, 10.145, 6.996], [2.902, 4.169, 6.14], [2.411, 9.718, 8.735], [5.438, 6.303, 10.047], [6.595, 4.036, 5.48], [3.454, 5.362, 11.581], [0.008, 2.388, 7.032], [0.212, 8.654, 14.151], [5.137, 3.847, 15.255], [3.191, 0.26, 18.495], [3.727, 7.889, 11.207], [0.559, 6.25, 8.847], [9.084, 4.483, 6.078], [2.179, 2.34, 13.535], [1.488, 8.949, 7.65], [4.416, 3.666, 9.996], [8.576, 0.774, 6.498], [6.12, 1.372, 5.817], [6.996, 5.216, 7.78], [7.029, 0.372, 6.753], [3.683, 6.462, 10.392], [2.605, 8.134, 6.764], [6.599, 0.377, 8.377], [6.583, 7.89, 6.307], [1.889, 1.97, 18.303], [8.183, 8.924, 19.817], [6.584, 5.502, 23.585], [1.665, 0.254, 21.779], [4.857, 3.872, 19.67], [2.776, 9.001, 22.06], [7.275, 5.498, 15.526], [9.441, 3.752, 21.58], [5.484, 1.835, 19.502], [4.608, 7.263, 19.412], [5.579, 9.205, 19.107], [9.462, 3.601, 19.397], [4.141, 2.004, 23.549], [1.925, 9.094, 18.242], [0.189, 0.25, 23.166], [4.195, 0.254, 21.585], [9.39, 2.003, 23.54], [2.778, 2.003, 22.069], [8.025, 5.501, 22.057], [9.388, 5.506, 23.536], [6.585, 8.997, 23.585], [8.193, 0.024, 17.563], [1.332, 2.002, 23.593], [5.44, 0.248, 23.17], [4.192, 3.751, 21.585], [0.901, 8.418, 16.509], [2.973, 2.287, 19.96], [6.911, 3.749, 21.778], [9.635, 7.353, 19.494], [5.439, 7.249, 23.163], [0.907, 6.86, 18.807], [5.439, 3.75, 23.17], [8.027, 2.001, 22.062], [8.822, 5.514, 19.899], [5.727, 5.575, 19.967], [1.662, 3.752, 21.779], [5.202, 4.166, 17.632], [1.353, 0.429, 17.014], [9.439, 7.25, 21.573], [6.912, 0.25, 21.775], [4.696, 6.709, 15.335], [8.597, 3.91, 17.641], [8.015, 0.055, 15.167], [0.187, 3.752, 23.168], [7.134, 8.75, 17.663], [2.776, 5.503, 22.063], [1.331, 5.504, 23.587], [9.443, 0.255, 21.578], [8.319, 3.04, 15.013], [4.19, 7.249, 21.579], [6.584, 1.998, 23.589], [9.176, 0.275, 19.329], [0.088, 1.698, 19.147], [8.87, 7.504, 17.645], [1.265, 10.377, 15.079], [8.238, 2.025, 19.963], [9.87, 0.514, 15.165], [3.07, 8.741, 19.975], [10.015, 5.87, 15.644], [0.187, 7.251, 23.16], [3.26, 5.373, 19.672], [1.658, 7.252, 21.768], [4.142, 8.999, 23.535], [8.025, 9.0, 22.055], [6.71, 3.181, 13.705], [2.929, 3.352, 17.158], [6.91, 7.251, 21.768], [1.333, 8.998, 23.585], [2.023, 5.441, 18.046], [9.391, 9.002, 23.53], [4.14, 5.504, 23.54], [0.212, 9.337, 19.261], [4.861, 9.633, 13.14], [4.706, 0.146, 15.291], [1.598, 3.541, 14.349], [5.729, 5.657, 16.357], [5.984, 9.686, 16.17], [2.916, 1.21, 14.519], [7.96, 9.754, 13.221], [6.206, 1.109, 14.433], [8.236, 8.614, 15.635], [5.997, 6.961, 17.713], [6.348, 0.191, 12.542], [2.177, 5.791, 16.12], [4.608, 0.309, 19.64], [3.06, 7.353, 15.665], [8.73, 4.467, 15.972], [3.288, 7.417, 17.763], [4.668, 1.528, 16.545], [0.997, 1.268, 13.037], [0.808, 3.961, 18.561], [2.195, 6.996, 13.956], [1.012, 5.329, 14.245], [9.818, 7.683, 15.921]]}, "structure_after_r2SCAN": {"cell_angstrom": [10.5, 10.5, 29.0], "elements": "O O Si O O O O Si Si O O Si O O O Si O O Si Si Si O O Si O O O Si O O Si Si O O O O O Si Si O O O Si Si O O Si O O Si O O O O O O O O O Si O Si Si O O O O Si Si O O Si Hf O O O Hf Hf O O O Hf O Hf O Hf Hf O O Hf Hf O O O O Hf O O O O Hf Hf O Hf Hf O O O O O O O O O Hf Hf Hf Hf O O O O O Hf O O Hf O O O O Hf O O O Hf Hf O O O Hf O O O O Ti O Ti O O O O O O Mg O Ti Ti Ti O O O O O Mg Ti", "tags": "1000101110101100011011011111001100111011010100010001010111100101000010001122121211112122222221222112121221121122111212221221111111121222112212211111111111111111111111", "positions_angstrom": [[9.949, 2.451, 11.211], [0.514, 7.755, 8.206], [7.578, 5.099, 6.244], [5.448, 2.96, 7.598], [7.677, 2.314, 9.921], [6.96, 9.418, 6.027], [8.828, 7.877, 11.51], [8.366, 2.799, 11.351], [2.836, 0.438, 9.706], [1.35, 4.02, 5.66], [2.364, 9.391, 12.814], [0.034, 3.964, 6.644], [1.495, 1.109, 10.291], [2.884, 2.907, 12.175], [3.249, 5.728, 5.89], [6.077, 6.374, 8.498], [7.47, 6.648, 5.67], [9.998, 6.058, 10.031], [0.379, 1.153, 11.446], [3.808, 7.034, 6.654], [4.051, 3.852, 11.55], [8.005, 4.153, 12.13], [5.039, 7.69, 5.825], [8.719, 9.462, 11.751], [0.906, 7.752, 11.416], [7.643, 1.779, 12.386], [5.363, 3.436, 12.328], [4.652, 3.122, 16.287], [6.71, 7.757, 7.931], [0.316, 5.029, 7.836], [7.872, 0.783, 9.404], [3.796, 9.278, 11.996], [4.504, 6.445, 8.028], [2.979, 3.756, 7.731], [3.41, 9.224, 15.446], [3.826, 10.464, 10.898], [10.337, 5.898, 12.764], [4.164, 3.02, 8.555], [10.062, 6.78, 11.495], [10.095, 10.246, 11.488], [4.05, 3.232, 5.407], [2.256, 6.261, 9.47], [5.555, 2.891, 5.992], [1.412, 8.051, 12.9], [9.461, 0.794, 8.838], [3.743, 1.508, 8.964], [9.966, 0.881, 7.309], [7.67, 10.18, 10.631], [0.534, 10.145, 6.996], [2.902, 4.169, 6.14], [2.411, 9.718, 8.735], [5.467, 6.292, 10.04], [6.595, 4.036, 5.48], [3.555, 5.391, 11.613], [0.008, 2.388, 7.032], [0.27, 8.575, 13.93], [5.179, 3.859, 14.959], [3.512, 0.13, 18.18], [3.762, 7.91, 11.133], [0.559, 6.25, 8.847], [9.084, 4.483, 6.078], [2.145, 2.344, 13.514], [1.488, 8.949, 7.65], [4.374, 3.718, 9.963], [8.576, 0.774, 6.498], [6.12, 1.372, 5.817], [6.996, 5.216, 7.78], [7.029, 0.372, 6.753], [3.714, 6.452, 10.372], [2.605, 8.134, 6.764], [6.599, 0.377, 8.377], [6.583, 7.89, 6.307], [2.227, 1.859, 18.021], [8.525, 8.867, 19.519], [6.972, 5.414, 23.256], [2.053, 0.166, 21.45], [5.293, 3.885, 19.371], [3.164, 8.913, 21.732], [7.484, 5.042, 15.044], [9.83, 3.664, 21.251], [5.87, 1.825, 19.161], [4.928, 7.234, 19.081], [5.875, 9.133, 18.824], [9.813, 3.532, 19.097], [4.53, 1.916, 23.22], [2.232, 8.979, 17.914], [0.578, 0.162, 22.837], [4.583, 0.167, 21.256], [9.779, 1.916, 23.211], [3.167, 1.916, 21.741], [8.414, 5.413, 21.728], [9.777, 5.418, 23.207], [6.974, 8.909, 23.256], [8.459, 0.024, 17.325], [1.721, 1.914, 23.264], [5.829, 0.16, 22.841], [4.581, 3.663, 21.257], [1.089, 8.358, 16.227], [3.377, 2.086, 19.655], [7.3, 3.661, 21.449], [9.971, 7.278, 19.167], [5.828, 7.161, 22.834], [1.242, 6.785, 18.488], [5.828, 3.662, 22.842], [8.416, 1.913, 21.734], [9.154, 5.424, 19.59], [6.142, 5.573, 19.62], [2.051, 3.664, 21.45], [5.506, 4.157, 17.313], [1.585, 0.333, 16.819], [9.828, 7.162, 21.245], [7.3, 0.162, 21.446], [4.988, 6.646, 14.971], [8.934, 3.827, 17.306], [8.177, 0.23, 15.033], [0.576, 3.664, 22.839], [7.452, 8.719, 17.397], [3.164, 5.415, 21.734], [1.72, 5.416, 23.258], [9.832, 0.167, 21.249], [8.437, 2.602, 14.902], [4.578, 7.161, 21.25], [6.973, 1.91, 23.26], [9.554, 0.203, 19.035], [0.464, 1.639, 18.926], [9.116, 7.424, 17.383], [1.416, 10.269, 14.884], [8.599, 1.954, 19.646], [10.077, 0.412, 15.016], [3.37, 8.59, 19.646], [10.145, 5.786, 15.424], [0.575, 7.163, 22.831], [3.641, 5.29, 19.362], [2.047, 7.164, 21.439], [4.53, 8.912, 23.206], [8.414, 8.912, 21.726], [6.824, 3.27, 13.604], [3.174, 3.37, 16.936], [7.298, 7.163, 21.439], [1.722, 8.91, 23.256], [2.361, 5.354, 17.746], [9.78, 8.914, 23.202], [4.529, 5.416, 23.212], [0.539, 9.235, 18.969], [4.948, 9.647, 13.058], [4.901, 0.132, 15.123], [1.385, 3.461, 14.341], [6.027, 5.607, 15.993], [6.217, 9.738, 15.97], [2.966, 1.233, 14.433], [8.005, 9.822, 13.151], [6.228, 1.169, 14.242], [8.433, 8.644, 15.449], [6.329, 6.894, 17.309], [6.406, 0.285, 12.41], [2.426, 5.745, 15.81], [4.933, 0.339, 19.308], [3.344, 7.294, 15.355], [9.059, 4.169, 15.612], [3.617, 7.304, 17.419], [4.869, 1.542, 16.384], [1.05, 1.246, 12.922], [1.133, 3.903, 18.311], [2.356, 7.003, 13.7], [1.198, 5.345, 14.092], [9.978, 7.634, 15.629]]}, "run_times": ["melt and quench of 2 cells with the learned potential PET-MAD, 64 runs (166 atoms): 2,293 to 5,733 s each on 4 vCPUs (AMD EPYC, Intel Xeon).", "r²SCAN relaxation, 127 runs (166 atoms): 90 to 1,188 s each on 16 vCPUs (AMD EPYC, Intel Xeon).", "HSE06 single point, 4 runs (166 atoms): 429 to 590 s each on 16 vCPUs (AMD EPYC)."]}